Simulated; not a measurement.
{"formula": "Ba2Mg12Sn7", "space_group": "P-3", "property": "surface energy and band edges", "of": {"face": "(0 0 0 1)", "termination": "half a plane of Sn, with BaMg6Sn3 at 1.16 Å beneath it as cut"}, "method": {"name": "r²SCAN on a slab", "program": "dft"}, "notes": ["The cut leaves half of one plane on each side, and a face that ends in a whole plane can have very different values.", "The slab is bare and stoichiometric. A learned potential (PET-OMat) chose its cut and starting positions, from which r²SCAN relaxed it, with its middle held.", "The values leave out spin–orbit coupling.", "The remaining notes are on the crystal's structure and ground state.", "With spin–orbit coupling a gap in r²SCAN is usually too narrow, so it needn't be nearer the real one than the gap without."], "caution": "Some of these results are doubtful; see the notes after them.", "values": {"surface_energy_J_per_m2": null, "ionisation_energy_eV": null, "electron_affinity_eV": null}, "structure": {"cell": {"a": 11.712, "c": 4.684}, "sites": [["Ba", "2d", "1/3", "2/3", 0.2422], ["Mg", "6g", 0.0508, 0.4279, 0.7499], ["Mg", "6g", 0.1137, 0.2581, 0.2409], ["Sn", "1a", 0, 0, 0], ["Sn", "6g", 0.1157, 0.7039, 0.7438]], "relaxed_in": "r²SCAN", "starting_structure": "a calculated one from the Alexandria database", "slab": {"atoms": 210, "thickness_A": 23.4, "surface_cell": {"a": 11.71, "b": 20.29, "gamma": 90.0}}}, "ground_state": {"method": "r²SCAN", "program": "dft", "energy_above_hull_meV_per_atom": 0, "magnetic_order": "none"}, "notes_on_the_results": {"notes": ["More than 3.5 Å below the face, neighbouring atoms move 1.8 Å against each other as the slab relaxes, so it may no longer be a piece of this crystal. So its figures are unreliable, and none is given as a value.", "The cut breaks 12.6 Mg–Sn (2.86 to 3.06 Å) and 5.1 Ba–Sn (3.64 Å) bonds per nm², besides 12.6 Mg–Mg (3.35 to 3.46 Å) and 5.1 Ba–Mg (3.85 Å) contacts, for the two new faces together.", "The remaining notes are on the crystal's structure and ground state.", "In r²SCAN, a gap as narrow as this crystal's is often half the real one, or less.", "Spin–orbit coupling takes the ground state's density of states at the Fermi level from 0.00 to 0.03 per eV per atom."], "on_the_method": {"known_error": "None applies, since it gives no value."}}, "run_times": {"this_property": ["The learned potential PET-OMat, first guess at the structure, which DFT may not use (21 atoms): 7 s on 4 vCPUs (AMD EPYC).", "The learned potential PET-OMat, screening and relaxations of candidate slabs, 4 runs: from 1.8 min (at most 128 atoms, 1 face) to 12 min (at most 128 atoms, 14 faces) on 16 vCPUs (AMD EPYC), summing to 20 min.", "r²SCAN single point, 27 runs: from 15 s (21 atoms, 72 k-points) to 9.8 min (210 atoms, 6 k-points, cell with vacuum) on 16 vCPUs, summing to 76 min.", "r²SCAN relaxation in a fixed cell, 16 runs (cell with vacuum): from 49 s (42 atoms, 10 k-points, 5 steps) to 20 min (210 atoms, 4 k-points, 13 steps) on 16 vCPUs, summing to 67 min.", "HSE06 single point with band energies, 2 runs (21 atoms, 36 k-points): 43 s (bands at 3 k-points) and 61 s (bands at 7 k-points) on 32 vCPUs (AMD EPYC).", "r²SCAN single point with band energies, 2 runs (21 atoms, bands at 1 k-point): 16 s (36 k-points) and 18 s (45 k-points) on 4 vCPUs (Intel Xeon).", "r²SCAN single point with band energies, 2 runs (cell with vacuum): 4.0 min (105 atoms, 9 k-points, bands at 6 k-points) and 22 min (210 atoms, 6 k-points, bands at 10 k-points) on 16 vCPUs (Intel Xeon).", "HSE06 single point, 4 runs (cell with vacuum): from 3.6 min (63 atoms, 4 k-points) to 8.2 min (84 atoms, 3 k-points) on 16 vCPUs (Intel Xeon), summing to 23 min.", "Together these used 58 vCPU-hours.", "These runs were for 6 cuts of its faces together."]}}